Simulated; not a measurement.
{"formula": "Ba4PdIn", "space_group": "P2_1/m", "property": "orbital make-up of the electronic states", "method": {"name": "r²SCAN, with Löwdin's projections of the states", "program": "our DFT code", "known_error": "In our tests on 61 crystals, our DFT code and VASP agreed within 0.05 eV on a centre and 1 point on a share nine times in ten, but another choice of orbitals often changes a share by 10 to 60% of itself, and typically moves a centre by 0.1 eV, or by 0.3 for an early metal's d and 0.7 for a metal's p."}, "notes": ["Our DFT code projects the states on free atoms' orbitals, made orthogonal by Löwdin's method, and our own script averages over energy, so counts and shares are approximate.", "A shell's centre is the mean energy of the middle 80% of its filled states, over all its element's atoms, and its marks are the means around their 10% and 90% points. Its count includes its share of the bonds, so a formally empty shell has one too.", "Energies are from the Fermi level, and states are counted down to −12 eV, or −17 for Ba 5p, In 5s and In 5p. A shell may have gaps between its marks, so its centre is a mean and needn't be a level. Weight in a distant band can pull a mark far out, and the centre too.", "Densities of states are of both spins, and are converged to about 5%, except beside narrow peaks and in dips. Those at the Fermi level are averaged over about 0.1 eV, so beside a steep edge they take in its tail.", "The rest of the states lies in shells that aren't named, such as most elements' outer s, or in no orbital, as between the atoms. Most metals' empty p shells aren't projected on, so their neighbours' counts and shares take in part of that weight.", "The empty d shell of Ba is projected on for the shares, and not for the counts.", "The d shell of Ba is wide enough to take in part of the neighbours' states, so its weight at the Fermi level can be too high.", "These states are calculated without spin–orbit coupling, which would split Ba 5p and In 5p."], "values": {"filled_shells": {"Ba 5p": {"electrons_per_atom": 6.0, "centre_eV": -14.44, "lower_mark_eV": -14.8, "upper_mark_eV": -14.1}, "Pd 4d": {"electrons_per_atom": 9.7, "centre_eV": -2.83, "lower_mark_eV": -3.0, "upper_mark_eV": -2.7}, "In 5s": {"electrons_per_atom": 1.7, "centre_eV": -4.89, "lower_mark_eV": -5.1, "upper_mark_eV": -4.0}, "In 5p": {"electrons_per_atom": 3.4, "centre_eV": -0.79, "lower_mark_eV": -2.7, "upper_mark_eV": -0.3}}, "states_at_the_fermi_level_per_eV_per_atom": 0.93, "mean_states_per_eV_per_atom_in_ranges_from_the_fermi_level": {"−1.5 to 0 eV": 0.78, "−0.3 to 0 eV": 0.61, "0 to 0.3 eV": 1.04, "0 to 1.5 eV": 1.11}, "shares_at_the_fermi_level_percent": {"Ba 5d": 66, "In 5p": 16, "Pd 4d": 2, "In 5s": 1, "the rest": 16}, "states_at_the_fermi_level_per_eV_per_atom_of_its_element": {"Ba 5d": 0.91, "Pd 4d": 0.11, "In 5s": 0.045, "In 5p": 0.87}}, "structure": {"cell": {"a": 6.251, "b": 8.633, "c": 9.377, "beta": 101}, "sites": [["Ba", "2e", 0.1209, 0.25, 0.0572], ["Ba", "2e", 0.7772, 0.25, 0.6254], ["Ba", "4f", 0.3439, 0.5191, 0.7521], ["Pd", "2e", 0.6093, 0.25, 0.9552], ["In", "2e", 0.2264, 0.25, 0.428]], "relaxed_in": "r²SCAN", "starting_structure": "a calculated one from the Alexandria database"}, "ground_state": {"method": "r²SCAN", "program": "our DFT code", "energy_above_hull_meV_per_atom": 64, "magnetic_order": "none"}, "notes_on_the_results": {"notes": ["Within 1.5 eV of the Fermi level the density of states, per eV and atom and averaged over about 0.1 eV, is highest (1.38) at +1.45 eV. Unaveraged, it is under 0.002, as in a gap or a very light band, from about −1.83 to −1.48 eV."]}, "run_times": {"this_property": ["Our DFT code, r²SCAN single point with density of states, 2 runs (12 atoms, 96 k-points, 616-point k-mesh for the density of states): 2.2 to 2.9 min each on 16 vCPUs (Intel Xeon).", "Of these, the runs added for the analysis of the shells (methods run: r²SCAN) used 35 vCPU-minutes.", "Of these, the runs added for the analysis of the Fermi level (methods run: r²SCAN) used 46 vCPU-minutes.", "A calculation may also rest on runs that weren't added for it."]}}